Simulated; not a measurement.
{"formula": "CaCrO4", "space_group": "I4_1/amd", "property": "Seebeck coefficient against doping and temperature", "of": {"carriers": "holes"}, "method": {"name": "Boltzmann equation at a constant relaxation time, on HSE06's bands with spin–orbit coupling, as our own script fitted them to its levels and r²SCAN's", "program": "The DFT code and BoltzTraP2 26.3.1"}, "notes": ["BoltzTraP2 interpolated the bands from 71 k-points that symmetry leaves distinct, and misses further points near the edges by about 1 meV.", "Each mass is that of one parabolic band with as many holes and the same conductivity or Seebeck coefficient.", "The values without an axis are for grains of all orientations side by side.", "While one sign of carrier conducts, the coefficient depends on how the relaxation time changes with energy, and not on its length. The second set of values has scattering in proportion to the density of states, which in doped crystals missed measurements by more, nearly always falling short, and sometimes had the wrong sign.", "Doping only moves the Fermi level in the static crystal's bands, which is crude at 10²¹ per cm³. Phonon drag and polarons are left out, and whether the crystal can be so doped or so heated isn't calculated.", "The remaining notes are on the crystal's structure and ground state.", "In a chromate or an alkali metal's vanadate, the gap in r²SCAN can be too wide, as four were by 15 to 23% in our tests."], "caution": "Some of these results are doubtful; see the notes after them.", "values": {"net_doping_per_cm3": [1e+18, 1e+19, 1e+20, 1e+21], "seebeck_coefficient_microvolt_per_K": {"300 K": [714, 516, 320, 145], "600 K": [826, 627, 430, 242], "900 K": [877, 679, 481, 286]}, "seebeck_coefficient_with_scattering_by_density_of_states_microvolt_per_K": {"300 K": [659, 461, 266, 90], "600 K": [751, 552, 355, 168], "900 K": [812, 614, 416, 225]}, "seebeck_coefficient_by_axis_microvolt_per_K": {"a": {"300 K": [706, 508, 312, 137], "600 K": [817, 619, 422, 235], "900 K": [871, 672, 474, 280]}, "c": {"300 K": [752, 554, 357, 177], "600 K": [856, 657, 460, 266], "900 K": [896, 698, 500, 302]}}, "conductivity_over_relaxation_time_1e18_per_ohm_m_s": {"300 K": [0.0061, 0.061, 0.61, 5.9], "600 K": [0.0057, 0.057, 0.57, 5.5], "900 K": [0.0052, 0.052, 0.52, 5.1]}, "conductivity_over_relaxation_time_by_axis_1e18_per_ohm_m_s": {"a": {"300 K": [0.0077, 0.077, 0.77, 7.1], "600 K": [0.0067, 0.067, 0.66, 6.4], "900 K": [0.0059, 0.058, 0.58, 5.7]}, "c": {"300 K": [0.003, 0.03, 0.31, 3.6], "600 K": [0.0037, 0.037, 0.37, 3.9], "900 K": [0.0038, 0.038, 0.38, 3.8]}}, "fermi_level_below_the_valence_band_top_eV": {"300 K": [-0.15, -0.09, -0.03, 0.05], "600 K": [-0.36, -0.24, -0.12, 0.01], "900 K": [-0.6, -0.42, -0.24, -0.05]}, "conductivity_mass_in_electron_masses": {"300 K": [4.6, 4.6, 4.6, 4.7], "600 K": [5.0, 5.0, 5.0, 5.1], "900 K": [5.5, 5.5, 5.5, 5.6]}, "seebeck_mass_in_electron_masses": {"300 K": [5.5, 5.5, 5.5, 5.8], "600 K": [6.5, 6.6, 6.6, 6.9], "900 K": [6.5, 6.5, 6.5, 6.5]}, "highest_power_factor_over_relaxation_time_1e10_W_per_m_K2_s": {"300 K": 12, "600 K": 32, "900 K": 41}, "doping_at_that_power_factor_per_cm3": {"300 K": 1e+21, "600 K": 1e+21, "900 K": 1e+21}, "seebeck_coefficient_at_that_power_factor_microvolt_per_K": {"300 K": 145, "600 K": 242, "900 K": 286}, "gap_of_these_bands_eV": 3.7}, "structure": {"origin_choice": 2, "cell": {"a": 7.23, "c": 6.254}, "sites": [["Ca", "4a", 0, 0.75, 0.125], ["Cr", "4b", 0, 0.25, 0.375], ["O", "16h", 0, 0.0702, 0.2154]], "relaxed_in": "r²SCAN", "starting_structure": "a measured one from the Crystallography Open Database"}, "ground_state": {"method": "r²SCAN", "program": "dft", "energy_above_hull_meV_per_atom": 0, "magnetic_order": "none"}, "notes_on_the_results": {"notes": ["The bands are r²SCAN's, corrected by a fit to HSE06's own levels at 40 k-points. Near the edges the fit misses a point that is left out of it by about 1 meV, on average.", "The bands have a gap of 3.70 eV, against a gap of 2.60 eV in r²SCAN with spin–orbit coupling.", "Within 0.3 eV of their top, the valence bands have maxima at Γ (one valley), at a point near k = (0, 0, 0.33) (2 valleys, 0.14 eV lower) and at a point near k = (0, 0, 0.38) (2 valleys, 0.16 eV lower). Here k is in the reciprocal axes of the conventional cell. Valleys with a barrier of under 15 meV between them count as one.", "The highest power factor is sought among the dopings of 10¹⁷ to 10²¹ per cm³ that give the coefficient the carriers' own sign, and leave the Fermi level within 0.5 eV of the gap. At 300, 600 and 900 K it is still rising at one of those limits."], "on_the_method": {"known_error": "In our only tests with gaps over 1 eV in r²SCAN, on three oxides and TiCoSb, whose gaps reach 2.2 eV, it fell short of all 14 measured coefficients, typically by a third."}}, "run_times": {"this_property": ["r²SCAN+SOC single point with band energies, 2 runs (12 atoms, 4×4×4 k-mesh): 13 s (bands at 36 k-points) and 18 s (bands at 65 k-points) on 16 vCPUs (AMD EPYC).", "r²SCAN+SOC single point with band energies (12 atoms, 4×4×4 k-mesh, bands at 6 k-points): 18 s on 4 vCPUs (AMD EPYC).", "Gaussian-process model of a hybrid's correction to the bands, 3 runs: 1 s each on 4 vCPUs (AMD EPYC), summing to 3 s.", "HSE06+SOC single point with band energies, 2 runs (12 atoms, 3×3×3 k-mesh, light settings): 63 s (bands at 15 k-points) and 1.9 min (bands at 19 k-points) on 16 vCPUs (AMD EPYC).", "BoltzTraP2, band interpolation and Boltzmann transport (12 atoms, 12 bands, 71 irreducible k-points): 11 s on 4 vCPUs (AMD EPYC).", "BoltzTraP2, band interpolation and search for valleys (12 atoms, 12 bands, 71 irreducible k-points): 4 s on 4 vCPUs (AMD EPYC).", "Together these used 57 vCPU-minutes."]}}